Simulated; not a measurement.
{"formula": "Pd8Ge2Te", "space_group": "C2/m", "property": "optical response and colour of a metal", "method": {"name": "r²SCAN", "program": "dft", "known_error": "In our tests on 21 metals, its reflectance near 633 nm missed the measured one by 4 percentage points in the median, but by 19 to 28 in copper, TiN and AuAl₂, and in an earlier test by 38 in VN."}, "notes": ["The spectrum is that of independent particles, without local fields or spin–orbit coupling. The free electrons' damping isn't calculated, but taken as 0.1 eV. The transitions between bands are smeared by 0.1 eV, and their lifetimes, which would smooth peaks and dips, are left out.", "A reflectance is a flat surface's at normal incidence, and the colour is that of its mirror reflection in daylight. They and ε are means over polarisations. The film is free-standing and has that mean ε, and the sunlight is AM1.5G. The sphere is far smaller than the wavelength, and a value for a range is a mean over photon energy.", "The lowest plasmon is taken as the first energy at which ε₁ rises through zero with an ε₂ under 2, or under 5 if that zero is sharp. The strongest peak of energy loss can lie far higher. Over 8 eV ε₁ often grazes zero, so the plasmon can be many eV wide, and another zero could have counted. Its energy hasn't been tested against measurement."], "values": {"unscreened_plasma_energy_of_free_electrons_eV": 4.42, "least_unscreened_plasma_energy_over_polarisations_eV": 3.69, "polarisation_of_plasmon_and_onset": "in the direction in which the crystal conducts best", "lowest_plasmon_eV": 15.34, "interband_onset_eV": null, "reflectance_percent": {"450 nm": 49, "550 nm": 53, "633 nm": 57, "650 nm": 58}, "permittivity_at_633_nm": {"ε1": -4.7, "ε2": 18}, "interband_ε2": {"0.5 eV": 74, "0.75 eV": 49, "1 eV": 29, "1.25 eV": 24, "1.5 eV": 21, "2 eV": 17, "3 eV": 11, "5 eV": 6.1}, "plasmonic_quality_−ε1/ε2_at_633_nm": 0.26, "colour_CIELAB": {"L*": 78, "a*": 2, "b*": 5, "C*": 6}, "sunlight_absorbed_by_an_opaque_piece_percent": 40, "daylight_through_a_10_nm_film_percent": 29, "width_of_hyperbolic_range_eV": 0.0, "absorption_of_a_small_sphere_in_water_um2_per_um3": {"400 to 700 nm": 19, "700 to 1350 nm": 5.8}, "mean_interband_ε2_from_800_to_2500_nm": 37}, "structure": {"cell": {"a": 14.922, "b": 3.999, "c": 6.258, "beta": 110.13}, "sites": [["Pd", "4i", 0.094, 0, 0.4663], ["Pd", "4i", 0.1742, 0, 0.9517], ["Pd", "4i", 0.3016, 0, 0.695], ["Pd", "4i", 0.4664, 0, 0.2513], ["Ge", "4i", 0.3118, 0, 0.3117], ["Te", "2a", 0, 0, 0]], "relaxed_in": "r²SCAN", "starting_structure": "a calculated one from the Alexandria database"}, "ground_state": {"method": "r²SCAN", "program": "dft", "energy_above_hull_meV_per_atom": 9, "magnetic_order": "none"}, "notes_on_the_results": {"notes": ["The free electrons' plasma energy is 4.42 eV (4.8 along b, 4.6 at 4° from c and 3.7 nearly perpendicular to the bc plane). The plasmon is given for light polarised in the direction in which the crystal conducts best. That polarisation's ε₁ first rises through zero at 4.52 eV, but with an ε₂ of 7.3 that is too damped to count as a plasmon. The lowest zero that is sharp, or has little loss, is the plasmon at 15.34 eV.", "For light polarised in the direction in which the crystal conducts best, the ε₂ of the transitions between bands is already over 1 at 0.3 eV, the lowest energy that is looked at, so no onset is given. A clear window, in which it stays under 1 just above the plasmon, is looked for only where the plasmon lies under 5 eV.", "At 633 nm, depending on the polarisation, the reflectance runs from 56 to 61%, a contrast of 5 points.", "The absorption of a small sphere of it in water has no strong, clear peak between 0.5 and 5 eV, but rises to 69 μm² per μm³ by 5 eV. The sphere's plasmon needs ε₁ near −3.5 and a small ε₂.", "From 4.90 eV to 6.28 eV, ε₁ is negative for one polarisation and positive for another, and that is the widest of several such stretches. But to count as hyperbolic it has to be larger in size than ε₂ in both, and no such range is 0.05 eV wide. Within that stretch it comes nearest at 5.64 eV, where ε is −0.37 + 5.7i along b and 0.50 + 5.1i at 25° from a."]}, "run_times": {"this_property": ["r²SCAN single point with independent-particle optics (11 atoms, 405 k-points, 188 bands, k·p interpolation between the k-points): 88 s on 16 vCPUs (AMD EPYC)."]}}